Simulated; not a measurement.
{"formula": "NiCo2O4", "space_group": "Imma", "property": "effective masses", "method": {"name": "r²SCAN+U without spin–orbit coupling or phonons, as the bare bands' conductivity masses, averaged over each edge's carriers at 300 K", "program": "The DFT code and BoltzTraP2 26.3.1"}, "notes": ["A carrier's mass is the harmonic mean over directions.", "The distance to the next band is the least at one k-point, among the states within 0.1 eV of the edge.", "The masses are averaged over magnetic domains.", "The moments are held in their order, which a real crystal may have lost at 300 K. Another order, even of nearly the same energy, can halve or double a heavy mass.", "These masses can depend strongly on the U, and with the same U two codes differed by a quarter in one of our tests. Real carriers in such a crystal may hop as small polarons, which are left out.", "The remaining notes are on the crystal's structure and ground state.", "In our tests on oxides of divalent Mn or Ni, the gap in r²SCAN with a U was mostly too narrow, by up to 1.8 eV.", "r²SCAN+U can choose the wrong magnetic order, or give one to a crystal that really has none."], "caution": "Some of these results are doubtful; see the notes after them.", "values": {"electron_mass_mₑ": 2.5, "electron_masses_by_direction_mₑ": {"along a": 2.4, "along b": 2.5, "along c": 2.6}, "electron_density_of_states_mass_mₑ": 3.9, "effective_density_of_conduction_states_at_300_K_per_cm3": 1.9e+20, "distance_to_the_next_conduction_band_of_its_spin_eV": 0.01, "hole_mass_mₑ": 6.1, "hole_masses_by_direction_mₑ": {"along c": 4.9, "along a": 6.3, "along b": 7.7}, "hole_density_of_states_mass_mₑ": 8.6, "effective_density_of_valence_states_at_300_K_per_cm3": 6.4e+20, "distance_to_the_next_valence_band_of_its_spin_eV": 0.01}, "structure": {"cell": {"a": 5.682, "b": 5.911, "c": 7.805}, "sites": [["Ni", "4e", 0, 0.25, 0.6383], ["Co", "4a", 0, 0, 0], ["Co", "4c", 0.25, 0.25, 0.25], ["O", "8h", 0, 0.0377, 0.2427], ["O", "8i", 0.2207, 0.25, 0.0058]], "relaxed_in": "r²SCAN+U (U = 2.4 eV on Ni and 2.3 eV on Co)", "starting_structure": "a calculated one from the Materials Project"}, "ground_state": {"method": "r²SCAN+U", "program": "dft", "energy_above_hull_meV_per_atom": 20, "magnetic_order": "antiferromagnetic"}, "notes_on_the_results": {"notes": ["The magnetic cell is twice as large as the crystal's primitive cell. That folds the bands, so the next band can be the same one, brought from another wavevector.", "The remaining notes are on the crystal's structure and ground state.", "The crystal's relaxation began in space group P-1 with 14 atoms in the primitive cell, and ended within 0.03 Å of the higher symmetry of space group Imma."], "on_the_method": {"known_error": "We have no test on magnets or on bands as narrow as its holes', whose masses depend strongly on the functional and the U, and whose real carriers often hop as small polarons."}}, "run_times": {"this_property": ["r²SCAN+U single point with band energies, 8 runs (28 atoms, 192 k-points, spin-polarised): from 31 s (bands at 1 k-point) to 96 s (bands at 160 k-points) on 16 vCPUs (AMD EPYC), summing to 9.5 min.", "BoltzTraP2, band interpolation and Boltzmann transport (28 atoms, 24 bands, 591 irreducible k-points): 12 s on 4 vCPUs (Intel Xeon).", "Together these used 2.5 vCPU-hours."]}}